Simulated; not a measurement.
{"formula": "Zr3AuN", "space_group": "Pm-3m", "property": "electric field gradients and quadrupole couplings", "method": {"name": "r²SCAN", "program": "dft", "known_error": "In our tests on 74 crystals, 83 quadrupole couplings of various elements lay typically 10% from the measured ones, and within 25% four times in five, though small ones can be far off."}, "notes": ["The gradients are for atoms at rest. Vzz is the tensor's principal value of largest size. A coupling is the size of eQVzz/h, for the isotope's tabulated quadrupole moment Q (Stone, IAEA, INDC(NDS)-0833, 2021).", "Spin–orbit coupling is left out, which can move the gradients at and beside Au. In our tests it moved some heavy elements' by next to nothing, and Bi's in Bi₂Se₃ by over half."], "caution": "The crystal's structure or ground state is in some doubt; see the notes after the results.", "values": {"sites": {"Zr": {"Vzz_1e21_V_per_m2": -14.3, "asymmetry": 0.0, "Vzz_axis": "along ⟨100⟩ (towards a neighbouring N)", "isotope": "91Zr", "quadrupole_coupling_size_MHz": 60.8, "highest_NQR_line_MHz": 18.2}, "Au": {"Vzz_1e21_V_per_m2": 0.0}, "N": {"Vzz_1e21_V_per_m2": 0.0}}}, "structure": {"cell": {"a": 4.445}, "sites": [["Zr", "3c", 0, 0.5, 0.5], ["Au", "1a", 0, 0, 0], ["N", "1b", 0.5, 0.5, 0.5]], "relaxed_in": "r²SCAN", "starting_structure": "a calculated one from the Alexandria database"}, "ground_state": {"method": "r²SCAN", "program": "dft", "energy_above_hull_meV_per_atom": 79, "magnetic_order": "none"}, "notes_on_the_results": {"notes": ["Among the atoms of Zr, Vzz lies along 3 different directions.", "The remaining notes are on the crystal's structure and ground state.", "The crystal lies 79 meV per atom above another structure of this formula, one from Alexandria in space group Cmcm."]}, "run_times": {"this_property": ["r²SCAN single point with electric field gradients, 2 runs (5 atoms): 7 s (2,000 k-points) and 11 s (4,394 k-points) on 4 vCPUs (AMD EPYC)."]}}